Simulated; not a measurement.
{"formula": "PdCu8", "space_group": "I4/mmm", "property": "orbital make-up of the electronic states", "method": {"name": "r²SCAN, with Löwdin's projections of the states", "program": "our DFT code", "known_error": "In our tests on 61 crystals, our DFT code and VASP agreed within 0.05 eV on a centre and 1 point on a share nine times in ten, but another choice of orbitals often changes a share by 10 to 60% of itself, and typically moves a centre by 0.1 eV, or by 0.3 for an early metal's d and 0.7 for a metal's p."}, "notes": ["Our DFT code projects the states on free atoms' orbitals, made orthogonal by Löwdin's method, and our own script averages over energy, so counts and shares are approximate.", "A shell's centre is the mean energy of the middle 80% of its filled states, over all its element's atoms, and its marks are the means around their 10% and 90% points. Its count includes its share of the bonds, so a formally empty shell has one too.", "Energies are from the Fermi level, and states are counted down to −12 eV. A shell may have gaps between its marks, so its centre is a mean and needn't be a level. Weight in a distant band can pull a mark far out, and the centre too.", "Densities of states are of both spins, and are converged to about 5%, except beside narrow peaks and in dips. Those at the Fermi level are averaged over about 0.1 eV, so beside a steep edge they take in its tail."], "caution": "Some of these results are doubtful; see the notes after them.", "structure": {"cell": {"a": 7.673, "c": 3.625}, "sites": [["Pd", "2a", 0, 0, 0], ["Cu", "8h", 0.3292, 0.3292, 0], ["Cu", "8i", 0.3371, 0, 0]], "relaxed_in": "r²SCAN", "starting_structure": "a calculated one from the Alexandria database"}, "values": {"filled_shells": {"Pd 4d": {"electrons_per_atom": 9.5, "centre_eV": -3.18, "lower_mark_eV": -5.2, "upper_mark_eV": -1.2}, "Cu 3d": {"electrons_per_atom": 9.8, "centre_eV": -2.84, "lower_mark_eV": -4.5, "upper_mark_eV": -1.5}}, "states_at_the_fermi_level_per_eV_per_atom": 0.27, "mean_states_per_eV_per_atom_in_ranges_from_the_fermi_level": {"−1.5 to 0 eV": 0.72, "−0.3 to 0 eV": 0.31, "0 to 0.3 eV": 0.24, "0 to 1.5 eV": 0.26}, "shares_at_the_fermi_level_percent": {"Cu 3d": 32, "Pd 4d": 7, "the rest": 61}, "states_at_the_fermi_level_per_eV_per_atom_of_its_element": {"Pd 4d": 0.16, "Cu 3d": 0.098}}, "ground_state": {"method": "r²SCAN", "program": "our DFT code", "energy_above_hull_meV_per_atom": 0, "magnetic_order": "none"}, "notes_on_the_results": {"notes": ["Within 1.5 eV of the Fermi level the density of states, per eV and atom and averaged over about 0.1 eV, is highest (3.30) at the lower end of that range. Within 1.5 eV of the Fermi level it is lowest (0.23) at +0.25 eV.", "The rest of the states lies in shells that aren't named, such as most elements' outer s, or in no orbital, as between the atoms. At the Fermi level it is so large that the named shells are a poor description. Most metals' empty p shells aren't projected on, so their neighbours' counts and shares take in part of that weight."]}, "run_times": {"this_property": ["Our DFT code, r²SCAN single point with density of states (9 atoms, 11×11×11 k-mesh, 20×20×20 k-mesh for the density of states): 33 s on 16 vCPUs (AMD EPYC)."]}}